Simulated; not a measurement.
{"formula": "Zr2AgC", "space_group": "Cmcm", "property": "electric field gradients and quadrupole couplings", "method": {"name": "r²SCAN", "program": "dft", "known_error": "In our tests on 74 crystals, 83 quadrupole couplings of various elements lay typically 10% from the measured ones, and within 25% four times in five, though small ones can be far off."}, "notes": ["The gradients are for atoms at rest. Vzz is the tensor's principal value of largest size. A coupling is the size of eQVzz/h, for the isotope's tabulated quadrupole moment Q (Stone, IAEA, INDC(NDS)-0833, 2021). A site's number counts its element's sites in the structure's order."], "caution": "Some of these results are doubtful; see the notes after them.", "values": {"sites": {"Zr1": {"Vzz_1e21_V_per_m2": 8.36, "asymmetry": 0.41, "Vzz_axis": "along c", "isotope": "91Zr", "quadrupole_coupling_size_MHz": 35.6, "highest_NQR_line_MHz": 10.4}, "Zr2": {"Vzz_1e21_V_per_m2": -5.43, "asymmetry": 0.02, "Vzz_axis": "along c (towards a neighbouring C)", "isotope": "91Zr", "quadrupole_coupling_size_MHz": 23.1, "highest_NQR_line_MHz": 6.93}, "Ag": {"Vzz_1e21_V_per_m2": 6.04, "asymmetry": 0.47}, "C": {"Vzz_1e21_V_per_m2": 0.58, "asymmetry": 0.28}}}, "structure": {"cell": {"a": 3.28, "b": 17.525, "c": 4.697}, "sites": [["Zr", "4c", 0, 0.1069, 0.25], ["Zr", "4c", 0, 0.2888, 0.25], ["Ag", "4c", 0, 0.4573, 0.25], ["C", "4c", 0, 0.6962, 0.25]], "relaxed_in": "r²SCAN", "starting_structure": "a calculated one from the Open Quantum Materials Database"}, "ground_state": {"method": "r²SCAN", "program": "dft", "energy_above_hull_meV_per_atom": 2, "magnetic_order": "none"}, "notes_on_the_results": {"notes": ["At Ag and C, a coarser mesh of k-points may change the gradient by up to a quarter, or by 0.04 × 10²¹ V/m² where it is small."]}, "run_times": {"this_property": ["r²SCAN single point with electric field gradients, 2 runs (8 atoms): 10 s (1,440 k-points) and 19 s (3,000 k-points) on 16 vCPUs (AMD EPYC)."]}}